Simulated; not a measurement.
{"formula": "RbNp2F11", "space_group": "Ibam", "property": "magnetic ground state among collinear orders", "method": {"name": "r²SCAN", "program": "dft", "known_error": "On compounds of Ce, Yb and the actinides in our tests, it told rightly whether a magnet has a net moment or is an antiferromagnet in 29 of 41, and gave moments to 30 of 43 that have no magnetic order."}, "notes": ["The moments are spins alone, and a site's is that within a sphere whose radius is about 0.4 of its atom's shortest bond.", "A label such as F4 counts that element's sites, in the structure's order.", "The values with spin–orbit coupling rest on a further run, with no atom moved and the spins started along c. All the others leave it out. A small change in an actinide's spin doesn't show that the coupling matters little.", "A partly filled 5f shell has several states in r²SCAN, and a calculation can end in one that is up to 0.1 eV per atom above the lowest, with another gap and another ranking of the magnetic orders.", "The moments on neptunium are the spins alone, without the orbital moment, which opposes the spin and is usually as large or larger. The real moments on neptunium, and their order, may be quite different, or they may vanish.", "r²SCAN puts the filled 5f levels of neptunium too high and the empty ones too low, so the real gap may be much wider than r²SCAN's, as it was by 1.5 to 2 eV in our tests of three dioxides.", "With spin–orbit coupling a gap in r²SCAN is usually too narrow, so it needn't be nearer the real one than the gap without."], "caution": "Some of these results are doubtful; see the notes after them.", "structure": {"cell": {"a": 8.525, "b": 10.617, "c": 12.969}, "sites": [["Rb", "4a", 0, 0, 0.25], ["Np", "8j", 0.1441, 0.3192, 0], ["F", "4d", 0.5, 0, 0], ["F", "8j", 0.139, 0.7139, 0], ["F", "16k", 0.0867, 0.1964, 0.1151], ["F", "16k", 0.2514, 0.0754, 0.388]], "relaxed_in": "r²SCAN", "starting_structure": "a calculated one from the Alexandria database"}, "values": {"magnetic_order": "antiferromagnetic", "kind_of_order_is_decided_in_this_method": true, "net_moment_μB_per_formula_unit": 0.0, "site_moments_μB": {"Np": [1.75, -1.75], "F4": [0.04, -0.04], "F3": [0.04, -0.04]}, "with_spin_orbit": {"sizes_of_spin_moments_μB": {"Np": 1.63}}, "without_it_on_the_same_k_points": {"sizes_of_spin_moments_μB": {"Np": 1.75}}, "list_of_orders": [{"order": "spins opposed in all of the Np–Np pairs at 4.51 Å, all at 4.56 Å and all at 6.89 Å", "energy_meV_per_magnetic_atom": -1.0}, {"order": "the ground state's order (spins opposed in none of the Np–Np pairs at 4.51 Å, all at 4.56 Å and all at 6.89 Å)", "energy_meV_per_magnetic_atom": -1.0}, {"order": "spins opposed in none of the Np–Np pairs at 4.51 Å, all at 4.56 Å and none at 6.89 Å", "energy_meV_per_magnetic_atom": -1.0}, {"order": "spins opposed in all of the Np–Np pairs at 4.51 Å, all at 4.56 Å and none at 6.89 Å", "energy_meV_per_magnetic_atom": -1.0}, {"order": "parallel spins", "energy_meV_per_magnetic_atom": 0}]}, "ground_state": {"method": "r²SCAN", "program": "dft", "energy_above_hull_meV_per_atom": 3}, "notes_on_the_results": {"notes": ["By their coarse meshes of k-points, the list's energies can be several meV off.", "The crystal's relaxation moved far from the starting structure.", "Spins are parallel out to 4.51 Å, and opposed in all of the Np–Np pairs at 4.56 Å and in all at 5.61 Å. The spins form alternating (100) layers, 1.8 to 2.5 Å apart. The pairs that F bridges at over 140° are Np–F–Np at 4.51 Å (157°), all parallel; and Np–F–Np at 4.56 Å (180°), all opposed.", "This is the lowest state found from 15 collinear starts. The list's distances and energies, per Np, are from rougher runs with fewer k-points, on the structure relaxed from parallel spins. With the full k-points, and relaxed only where that promised a gain, this state lies 1.0 meV per Np below parallel spins. Relaxing this order promised next to no gain, so its structure is the one to which the parallel start relaxed. The list leaves out further states, from −0.5 up."]}}